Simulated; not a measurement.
{"formula": "LaPtAuSn2", "space_group": "P4/nmm", "property": "Mössbauer parameters", "of": {"nucleus": "119Sn"}, "method": {"name": "r²SCAN", "program": "dft", "known_error": "In our tests its isomer shifts missed 27 measured ones by 0.12 mm/s on average, and its splittings were typically a quarter off, and too large for tin(II)."}, "notes": ["The parameters are for atoms at rest. Velocities are for the γ ray of 23.87 keV. The splitting has the sign of eQVzz, for the excited level's tabulated quadrupole moment Q of −132 mb (Stone, IAEA, INDC(NDS)-0833, 2021). A site's number counts its element's sites in the structure's order.", "The isomer shift is against CaSnO₃ or SnO₂, from the density at the nucleus by a straight line that is fitted to the measured shifts of 27 sites. How well it ranks similar crystals hasn't been tested.", "Spin–orbit coupling is left out, which can move the gradients at and beside Pt, Au and Sn. In our tests it moved some heavy elements' by next to nothing, and Bi's in Bi₂Se₃ by over half."], "values": {"sites": {"Sn1": {"isomer_shift_mm_per_s": 1.59, "quadrupole_splitting_mm_per_s": 0.74, "Vzz_1e21_V_per_m2": -8.88, "asymmetry": 0, "Vzz_axis": "along c"}, "Sn2": {"isomer_shift_mm_per_s": 1.72, "quadrupole_splitting_mm_per_s": 0.09, "Vzz_1e21_V_per_m2": -1.11, "asymmetry": 0, "Vzz_axis": "along c (towards a neighbouring Pt)"}}, "mean_isomer_shift_mm_per_s": 1.65}, "structure": {"origin_choice": 2, "cell": {"a": 4.649, "c": 10.838}, "sites": [["La", "2c", 0.25, 0.25, 0.2475], ["Pt", "2c", 0.25, 0.25, 0.6215], ["Au", "2a", 0.75, 0.25, 0], ["Sn", "2b", 0.75, 0.25, 0.5], ["Sn", "2c", 0.25, 0.25, 0.8618]], "relaxed_in": "r²SCAN", "starting_structure": "a guess, made by putting other elements into a known structure and scaling its cell"}, "ground_state": {"method": "r²SCAN", "program": "dft", "energy_above_hull_meV_per_atom": 0, "magnetic_order": "none"}, "notes_on_the_results": {"notes": ["By Löwdin's projections, Sn1's valence shell holds 1.38 s and 2.80 p electrons, of which the p orbital along the axis of Vzz holds 1.04 electrons, and the two across it 0.88 each on average; Sn2's valence shell holds 1.47 s and 3.08 p electrons, of which the p orbital along the axis of Vzz holds 0.99 electrons, and the two across it 1.04 each on average. These counts move charge from anions to cations, so they compare only between sites with like neighbours, and to about 0.03 electron. In our tests an imbalance of under 0.2 electron followed the gradient poorly. In a few test crystals an s electron was worth about +3.6 mm/s of shift, and a p electron −0.4."]}, "run_times": {"this_property": ["r²SCAN single point with electric field gradients (10 atoms, 1,620 k-points): 34 s on 16 vCPUs (Intel Xeon).", "r²SCAN single point with electric field gradients (10 atoms, 784 k-points): 52 s on 4 vCPUs (Intel Xeon).", "r²SCAN single point (10 atoms, 384 k-points): 45 s on 4 vCPUs (Intel Xeon).", "Together these used 16 vCPU-minutes."]}}